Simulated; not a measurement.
{"material": "amorphous Fe₇₁B₁₈Mo₁₁", "nominal_atomic_percent": {"B": 18.0, "Fe": 71.0, "Mo": 11.0}, "how_its_cells_were_made": "The learned potential PET-OMat-S 1.0 cooled 4 melts of about 100 atoms (starting temperature 3000 to 3300 K) at 83 to 90 K/ps, with its pressure corrected to DFT's, to 45% of their starting temperature, and then to 300 K in a few ps. VASP, in r²SCAN at one k-point, with collinear spin from a ferromagnetic start, then relaxed each glass's atoms and volume at 0 K. So fast a quench leaves more disorder than a real glass has, and the composition may really crystallise or unmix.", "cell": "Number 3 of 4. One cell's values scatter about the glass's.", "atoms_in_the_cell": {"B": 18, "Fe": 71, "Mo": 11}, "structure": {"method": "A learned potential's quench, relaxed in r²SCAN by VASP.", "cubic_cell_side_angstrom": 10.362, "positions_angstrom": {"B": [[0.59, 7.72, 8.89], [4.75, 4.67, 4.5], [3.27, 3.47, 0.99], [5.31, 8.94, 8.9], [1.06, 5.81, 5.59], [7.62, 9.44, 3.84], [7.25, 1.55, 6.27], [6.05, 7.41, 9.36], [1.77, 0.87, 2.58], [0.02, 4.46, 1.77], [3.53, 0.96, 8.03], [0.87, 1.64, 6.36], [0.68, 9.47, 9.29], [4.6, 9.38, 2.47], [9.4, 9.72, 3.74], [0.78, 2.06, 9.97], [10.07, 2.0, 5.03], [7.11, 6.45, 2.83]], "Fe": [[9.47, 3.39, 3.49], [8.47, 5.03, 2.16], [7.49, 4.3, 0.04], [5.45, 3.92, 6.44], [4.23, 4.87, 10.16], [8.34, 0.98, 4.52], [7.51, 2.32, 2.26], [0.38, 6.72, 2.17], [4.28, 7.21, 8.42], [9.45, 2.82, 0.62], [1.72, 2.35, 4.24], [4.1, 2.54, 4.68], [2.56, 2.76, 7.14], [8.9, 4.66, 8.18], [2.9, 9.27, 8.87], [3.3, 4.31, 2.99], [6.48, 2.79, 4.49], [2.01, 3.68, 9.48], [7.42, 1.46, 0.01], [4.63, 2.92, 8.52], [5.24, 0.61, 9.14], [8.21, 7.06, 1.05], [2.27, 6.99, 6.98], [3.23, 0.11, 3.85], [3.6, 4.94, 7.84], [9.11, 8.76, 8.34], [0.75, 0.35, 0.68], [2.99, 10.03, 1.36], [0.72, 9.26, 2.61], [6.64, 8.06, 7.42], [4.59, 9.42, 6.98], [9.41, 0.62, 9.38], [6.84, 5.09, 4.53], [5.39, 2.81, 0.44], [1.06, 4.84, 3.62], [10.09, 1.25, 2.86], [2.86, 6.46, 4.34], [5.15, 1.42, 6.62], [5.06, 6.53, 3.29], [4.93, 8.72, 4.47], [7.56, 5.98, 6.64], [8.04, 6.76, 9.04], [2.2, 6.35, 9.36], [0.63, 0.08, 4.83], [9.76, 8.6, 0.34], [1.83, 5.06, 1.07], [2.88, 8.19, 2.83], [8.37, 10.24, 1.88], [5.54, 0.4, 1.14], [9.27, 0.86, 6.84], [2.84, 4.53, 5.6], [0.73, 7.74, 4.61], [6.61, 10.01, 5.7], [1.73, 8.08, 0.48], [10.31, 2.76, 8.14], [3.74, 1.92, 2.35], [6.05, 5.37, 8.52], [1.37, 2.76, 1.67], [6.93, 7.5, 4.73], [1.1, 4.95, 7.7], [8.85, 7.84, 3.11], [6.02, 6.32, 0.75], [3.54, 6.4, 1.51], [7.22, 0.1, 7.94], [1.42, 0.88, 8.37], [2.77, 8.69, 5.42], [0.44, 3.79, 5.83], [2.74, 0.61, 6.13], [10.04, 6.73, 7.09], [4.54, 8.34, 0.52], [6.47, 8.48, 2.3]], "Mo": [[10.1, 5.77, 10.12], [7.2, 2.68, 8.26], [5.9, 0.57, 3.5], [8.37, 3.43, 5.92], [8.86, 8.71, 5.74], [0.88, 9.2, 7.0], [4.89, 6.47, 6.03], [9.24, 5.95, 4.69], [7.19, 9.13, 10.13], [3.09, 1.51, 10.21], [5.82, 4.28, 2.42]]}}, "density": {"method": "The volume that VASP's r²SCAN gave after the learned potential's quench.", "known_error": "Against 31 measured amorphous metals it was 3% high on average, and its root-mean-square error in a change was 9%.", "g_per_cm3": 7.78}}